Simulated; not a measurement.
{"formula": "YFePd6", "space_group": "P4/mmm", "property": "magnetic moments under pressure", "method": {"name": "r²SCAN, from cells of slightly less and more volume with the shape and atoms relaxed, at 0 K", "program": "dft", "known_error": "In our tests of r²SCAN on three strongly magnetic metals, the net moment's fall with pressure was within 12% of the measured one in two of them, but three times too small in YFe₂, and in 29 crystals whose d ln m/d ln V was 1 or more, another meta-GGA found no magnetic order in half, and typically differed by a factor of two in the rest."}, "notes": ["The remaining notes are on the crystal's structure and ground state.", "r²SCAN puts the magnetic metals Cr, Fe and Co too low in energy beside many of their compounds, so one that has been made can seem unstable, most of all where that element is among its competing phases.", "r²SCAN can give a metal moments that are too large, or that the real one lacks, and can choose the wrong order."], "structure": {"cell": {"a": 4.002, "c": 7.897}, "sites": [["Y", "1a", 0, 0, 0], ["Fe", "1b", 0, 0, 0.5], ["Pd", "1c", 0.5, 0.5, 0], ["Pd", "1d", 0.5, 0.5, 0.5], ["Pd", "4i", 0, 0.5, 0.2687]], "relaxed_in": "r²SCAN", "starting_structure": "a calculated one from the Alexandria database"}, "values": {"log_moment_slope_with_log_volume": 0.06, "hydrostatic_bulk_modulus_GPa": 156}, "ground_state": {"method": "r²SCAN", "program": "dft", "energy_above_hull_meV_per_atom": 31, "magnetic_order": "ferromagnetic"}, "notes_on_the_results": {"notes": ["With 2% less and more volume (steps of 0.02 in ln V), and the shape and atoms relaxed, in the same magnetic order, the pressure changes by +3.28 and −2.96 GPa, which is a bulk modulus of 156 GPa. Each 1% of volume changes a by 0.35% and c by 0.30%.", "The integral of the spin density's size, which is 0.64 μB per atom, changes by −0.15% when squeezed and by +0.11% when stretched, so d ln m/d ln V is 0.06. The net moment changes by 0.000 and −0.001 μB per formula unit."]}, "run_times": {"this_property": ["r²SCAN relaxation in a fixed cell, 5 runs (8 atoms, 720 k-points, spin-polarised): from 11 s (1 step) to 31 s (3 steps) on 16 vCPUs, summing to 1.8 min."]}}